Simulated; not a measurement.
{"step": "Al(C2H5)I2* → Al(C2H5)I* + I*", "face": "γ-TiAl(110)", "about": "Part of a network of reactions for the thermal atomic layer deposition of TiAl on itself. The slab was cut from the crystal at rev-vdW-DF2's lattice (a = 2.808, c = 4.064 Å), and is 8.4 Å thick, with its lowest 57% of atoms held and Al outermost. Its indices are those of the usual four-atom cell, whose a is √2 times that one. In rev-vdW-DF2 it had the lowest surface energy, by only 1 to 3%, of 8 endings of 5 low-index faces that aren't polar, each in its smallest cell, at chemical potentials midway between those of the film's equilibria with its two neighbouring solids. In rev-vdW-DF2's tests of this slab with Cl, CO and an adatom, a finer k-mesh than the energies' moved an energy of adsorption by up to 0.02 eV (1.3%), a wider cell (where the site was the same) by 0.02 eV (1.4%), and more held layers by 0.09 eV (6.0%), where the percentages are of those energies' mean size. The film is taken to be this form of the crystal, though it may grow in another, or be amorphous. The clean slab has no moment in rev-vdW-DF2, but r²SCAN+rVV10 has a magnetic state that is 5 meV an atom lower, which isn't used.", "method": "Plane-wave PAW DFT in our DFT code. rev-vdW-DF2 made the structures and vibrations, from starts that learned potentials proposed, and r²SCAN+rVV10, optB88-vdW and RPBE are single points on those structures. optB88-vdW is close kin to rev-vdW-DF2, so their agreement shows little, and RPBE has no dispersion, so it binds large fragments too weakly. A star marks what is adsorbed. Each fragment is alone in its cell on a clean face, where a film that grows is crowded and rough. Energies are electronic, with no zero-point energy unless they say so. The slab is Al48Ti36, with its lowest 48 atoms held, in a cell of 1.37 nm² by 27.5 Å, with a dipole correction. Its k-mesh is 2×2 shifted for structures and 3×3 for energies, which are extrapolated from a Gaussian smearing of 0.2 eV. Each energy had a search for lower electronic states. rev-vdW-DF2's also tested for a magnet, and the other methods have spin only where it found one. Wavenumbers are with the slab held still, so by the reduced mass the stretch of a bond to one of its atoms is too low, by up to about half where that atom is much the lighter. Reactants and products are each at their lowest found, and apart, from runs that aren't among those timed here. Free molecules and solids were relaxed in rev-vdW-DF2 too, in cells and meshes of their own, and each method has one cutoff for them and the slab. Atoms count as bonded within 1.22 times the sum of their covalent radii plus 0.1 Å, and hollows of different stacking aren't told apart.", "search": "The learned potential PET-MAD began 18 scans and 40 guesses with the bonds half made, and refined the lowest, which it also tried at 24 other places. Another learned potential climbed from 32 copies of the lowest tops. DFT tried 4 of the lowest paths, and a lower one may exist. Moves between sites and conformers are taken to be faster than the step. One calculator jumped between all these structures, which is the likely cause of any warning on its trajectory's energy.", "known_errors": ["Against 15 barriers of small molecules on Ru, Rh, Ir and NiAl, derived from measurements (three are those of functionals that match molecular beams, one of them RPBE), the mean absolute error was 0.41 eV (46% of the mean size) in rev-vdW-DF2, 0.50 (55%) in r²SCAN+rVV10, 0.35 (39%) in optB88-vdW and 0.16 (18%) in RPBE. On average rev-vdW-DF2 put the 7 from the gas 0.56 eV (77%) too low, the 5 splittings on the surface 0.29 eV (31%) too low and the 3 recombinations 0.28 eV (22%) too high. In rev-vdW-DF2, 29 differences between them of over 0.2 eV (0.87 on average) were 58% off, and 86% had the right sign. So rev-vdW-DF2 missed our pass mark (0.2 eV and 25%, with differences under 50% off and 85% right in sign). RPBE met it. Trends between faces are barely tested. No measured case had a halogen, a precursor or a large ligand, or was on Mo or a silicide.", "In all 26 whole reactions that were checked against tabulated enthalpies (of metal halides, carbonyls and RuO₄), all four methods put the way from the gaseous precursor to the film too far uphill, by a mean 1.6 to 1.9 eV a molecule (47% to 57% of the mean size). Their spread doesn't show this error, and how it's shared among the steps is unknown.", "A random 162 steps were searched again on PET-MAD alone, about three times as hard and from another seed. In rev-vdW-DF2 its top was over 0.1 eV lower (about 14% of a typical barrier) in 24, and that much higher in 11. Only 10 of the lower ones were converged saddles that lead to the products, and those were at most 0.5 eV lower.", "As a test of the program alone, VASP made r²SCAN+rVV10 single points on the same structures for 1099 steps of smaller fragments without spin. Its barriers differed from our DFT code's by a mean 0.004 eV (0.6% of their mean size), and by at most 0.03."], "outcome": "The top is a saddle that was converged on DFT's forces, with a negative curvature along its mode. DFT relaxations from its two sides gave the structures before and after it. Those could stop at 0.05 eV/Å, so either may be a shelf and no true minimum.", "top_above_the_reactants_eV": {"rev-vdW-DF2": 0.02, "r²SCAN+rVV10": 0.03, "optB88-vdW": 0.03, "RPBE": 0.04, "range": "0.02 eV, of values near zero (0.01 eV without RPBE)"}, "top_above_the_free_molecule_eV": {"rev-vdW-DF2": -1.95, "r²SCAN+rVV10": -2.06, "optB88-vdW": -1.94, "RPBE": -0.94, "range": "1.12 eV, 65% of their mean size (0.12 eV without RPBE)", "signs": "agree"}, "reaction_energy_eV": {"rev-vdW-DF2": -0.01, "r²SCAN+rVV10": 0.0, "optB88-vdW": -0.01, "RPBE": -0.07, "range": "0.07 eV, of values near zero (0.01 eV without RPBE)", "signs": "too near zero to tell"}, "rates": {"about": "By transition-state theory, at kT/h over the highest in free energy of the top and the two sides, with no tunnelling, diffusion or count of equivalent paths. Where two fragments meet, a constant is per site, and is to be multiplied by both coverages. The adsorbate's atoms vibrate harmonically on a rigid slab, with imaginary modes and those under 50 cm⁻¹ raised to that, which understates the entropy of what is loosely bound.", "°C": [200, 300, 400], "forward": {"rev-vdW-DF2_zero_point_change_to_the_top_eV": 0.0, "rev-vdW-DF2_prefactor_over_the_top_at_300_°C_per_s": "1.5e+12", "log10_rate_constant_per_s": {"rev-vdW-DF2": [11.9, 12.0, 12.0], "r²SCAN+rVV10": [11.9, 11.9, 12.0], "optB88-vdW": [11.9, 11.9, 12.0], "RPBE": [11.8, 11.8, 11.9], "range": [0.1, 0.2, 0.1], "range_without_RPBE": [0.0, 0.1, 0.0]}}, "backward": {"rev-vdW-DF2_zero_point_change_to_the_top_eV": 0.0, "rev-vdW-DF2_prefactor_over_the_top_at_300_°C_per_s": "8.1e+11", "log10_rate_constant_per_s": {"rev-vdW-DF2": [11.6, 11.6, 11.7], "r²SCAN+rVV10": [11.6, 11.7, 11.7], "optB88-vdW": [11.6, 11.6, 11.7], "RPBE": [10.8, 11.0, 11.1], "range": [0.8, 0.7, 0.6], "range_without_RPBE": [0.0, 0.1, 0.0]}}, "from_the_gas": {"about": "Of an ideal gas that is trapped at every collision, and then either leaves or takes this step, on 15 sites a nm².", "collisions_per_site_and_s_at_10_Pa": [4600.0, 4200.0, 3800.0], "log10_chance_per_collision": {"rev-vdW-DF2": [0.0, 0.0, 0.0], "r²SCAN+rVV10": [0.0, 0.0, 0.0], "optB88-vdW": [0.0, 0.0, 0.0], "RPBE": [0.0, 0.0, 0.0], "range": [0.0, 0.0, 0.0], "range_without_RPBE": [0.0, 0.0, 0.0]}}}, "in_rev-vdW-DF2": {"apart": {"Al(C2H5)I2*": "Al to 4 Al and 1 Ti; I to 1 Al (×2)", "Al(C2H5)I*": "Al to 4 Al and 1 Ti; I to 1 Al", "I*": "I to 2 Al"}, "along_the_path": {"before": {"eV_against_the_top_on_the_structures_mesh": -0.01, "parting_Al1–I9_Å": 2.93, "bonded": "Al to 4 Al and 1 Ti; I to 1 Al (×2)"}, "top": {"eV_against_the_top_on_the_structures_mesh": 0.0, "parting_Al1–I9_Å": 3.19, "bonded": "Al to 4 Al and 1 Ti; I to 1 Al (×2)"}, "after": {"eV_against_the_top_on_the_structures_mesh": -0.05, "parting_Al1–I9_Å": 3.76, "bonded": "Al to 4 Al and 1 Ti; I to 2 Al; I to 1 Al"}}, "at_the_top": {"bonds_to_the_slab_Å": {"Al1–Ti(s)": [2.72], "Al1–Al(s)": [2.9, 2.9, 2.97, 2.98], "I9–Al(s)": [2.71], "I10–Al(s)": [2.73]}, "own_bonds_Å": {"Al1–C2": 2.0, "C2–C5": 1.53, "Al1–I9": 3.19, "Al1–I10": 2.86}, "bader_charge_e": -1.05, "bader_charges_e": {"Al1": 1.03, "C2": -0.65, "C5": 0.04, "I9": -0.67, "I10": -0.72}, "work_function_eV": {"clean": 4.29, "with_it": 4.67}, "d_band_centre_of_the_bonded_atoms_when_clean_eV": 1.13, "largest_move_of_a_slab_atom_Å": 0.18, "wavenumbers_cm-1": "17i 20 29 49 72 87 97 99 107 124 156 197 228 300 539 582 894 929 998 1150 1211 1358 1369 1440 1447 2857 2914 2930 2984 3002", "structure_Å": "Al1 0.00 0.00 1.51; C2 -0.57 1.27 2.94; H3 -0.12 2.24 2.65; H4 -1.66 1.40 2.79; C5 -0.29 0.97 4.41; H6 0.79 0.93 4.62; H7 -0.72 0.00 4.72; H8 -0.72 1.74 5.07; I9 -2.03 -2.15 2.69; I10 2.12 -1.35 2.87; Ti(s) 0.02 0.02 -1.21; Al(s) 2.14 -1.39 0.14; Al(s) -2.14 -1.35 0.10; Al(s) 2.09 1.44 -0.02; Al(s) -2.11 1.43 -0.04"}}, "notes": ["No barrier was sought between the gas and its adsorbed state."], "run_times": ["a search for a fragment's poses with the learned potential PET-MAD (94 atoms): 1,901 s on 16 vCPUs (Intel Xeon).", "a search for a step's saddles with the learned potential PET-MAD (94 atoms): 915 s on 16 vCPUs (AMD EPYC).", "rev-vdW-DF2 search for a saddle and its ends in our DFT code, with the learned potential PET-MAD choosing the steps, 2 runs (94 atoms): 457 to 817 s each on 16 vCPUs (AMD EPYC, Intel Xeon).", "rev-vdW-DF2 relaxation of a slab in our DFT code (84 atoms): 24 s on 16 vCPUs (AMD EPYC).", "rev-vdW-DF2 single point on a slab in our DFT code, with a search for lower electronic states, 3 runs (84 to 94 atoms): 22 to 703 s each on 16 vCPUs (AMD EPYC, Intel Xeon).", "r²SCAN+rVV10 single point on a slab in our DFT code, with a search for lower electronic states, 2 runs (84 to 94 atoms): 122 to 201 s each on 16 vCPUs (AMD EPYC).", "optB88-vdW single point on a slab in our DFT code, with a search for lower electronic states, 2 runs (84 to 94 atoms): 37 to 46 s each on 16 vCPUs (AMD EPYC).", "RPBE single point on a slab in our DFT code, with a search for lower electronic states, 2 runs (84 to 94 atoms): 27 to 150 s each on 16 vCPUs (AMD EPYC, Intel Xeon).", "searches for saddles and their ends with a learned potential, and not DFT (94 atoms): 21 s on one shared H100.", "rev-vdW-DF2 force constants of an adsorbate by finite differences in our DFT code, 2 runs (94 atoms): 470 to 990 s each on 16 vCPUs (AMD EPYC, Intel Xeon)."]}